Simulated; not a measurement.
{"series": "MoO(Cp)* (Cp is cyclopentadienyl, C5H5), on the clean faces of conductors", "what_changes": "the face", "about": "These values are gathered from the members' own records, and the series may have further members that aren't given here. A pair of members is compared in the methods that have both. The methods disagree on it if two put it in opposite orders, each by more than any stated margin, and it's otherwise too close to tell if one is within that margin. Signs are counted likewise. A percentage is null where the mean size is within the margin. Agreement between methods doesn't show that they're right.", "quantities": [{"quantity": "the energy of Mo(solid) + 5 CH4(g) + H2O(g) → MoO(Cp)* + 8.5 H2(g), in eV", "methods_and_checks": ["Plane-wave PAW DFT. rev-vdW-DF2 made the structures and vibrations, from starts that learned potentials proposed, and r²SCAN+rVV10, optB88-vdW and RPBE are single points on those structures. optB88-vdW is close kin to rev-vdW-DF2, so their agreement shows little, and RPBE has no dispersion, so it binds large fragments too weakly. A star marks what is adsorbed. Each fragment is alone in its cell on a clean face, where a film that grows is crowded and rough. Energies are electronic, with no zero-point energy unless they say so. Against 9 binding energies of H, O and small molecules on Ru, Rh and Ir, derived from measurements, the mean absolute error was 0.33 eV (29% of the mean size) in rev-vdW-DF2, 0.49 (43%) in r²SCAN+rVV10, 0.33 (29%) in optB88-vdW and 0.29 (25%) in RPBE. In rev-vdW-DF2, all of them were too strong. RPBE's error is mostly that of NH₃ and two alkanes, which it binds too weakly or not at all. In rev-vdW-DF2, 7 differences between them of over 0.2 eV (0.61 on average) were 25% off, and 100% had the right sign. So rev-vdW-DF2 missed our pass mark (0.2 eV and 25%, with differences under 50% off and 85% right in sign). Trends between faces are barely tested. No measured case had a halogen, a precursor or a large ligand, or was on Mo or a compound. In all 26 whole reactions that were checked against tabulated enthalpies (of metal halides, carbonyls and RuO₄), all four methods put the way from the gaseous precursor to the film too far uphill, by a mean 1.6 to 1.9 eV a molecule (47% to 57% of the mean size). Their spread doesn't show this error, and how it's shared among the steps is unknown."], "members": [{"member": "Mo(110)", "rev-vdW-DF2": 2.94, "r²SCAN+rVV10": 3.42, "optB88-vdW": 2.87, "RPBE": 5.09}, {"member": "Mo(111)", "rev-vdW-DF2": 2.26, "r²SCAN+rVV10": 2.74, "optB88-vdW": 2.28, "RPBE": 4.28}, {"member": "Mo(321)", "note": "It has a ring that lies on the slab, and holds its Mo by only one carbon, so it's well on the way to splitting.", "rev-vdW-DF2": 1.99, "r²SCAN+rVV10": 2.38, "optB88-vdW": 2.04, "RPBE": 4.22}], "agreement": {"margin": 0.05, "all methods but RPBE": {"on_each_member's_sign": {"agree": 3, "disagree": 0}, "on_each_pair's_order": {"agree": 3, "disagree": 0}}, "all methods": {"on_each_member's_sign": {"agree": 3, "disagree": 0}, "on_each_pair's_order": {"agree": 3, "disagree": 0}}, "r²SCAN+rVV10 against rev-vdW-DF2": {"on_each_member's_sign": {"agree": 3, "disagree": 0}, "on_each_pair's_order": {"agree": 3, "disagree": 0}, "mean_difference": 0.45, "mean_absolute_difference_as_percent_of_the_mean_size": 18.8, "mean_absolute_difference_in_changes_between_members_as_percent_of_their_mean_size": 9.5}, "optB88-vdW against rev-vdW-DF2": {"on_each_member's_sign": {"agree": 3, "disagree": 0}, "on_each_pair's_order": {"agree": 3, "disagree": 0}, "mean_difference": 0.0, "mean_absolute_difference_as_percent_of_the_mean_size": 1.9, "mean_absolute_difference_in_changes_between_members_as_percent_of_their_mean_size": 12.6}, "RPBE against rev-vdW-DF2": {"on_each_member's_sign": {"agree": 3, "disagree": 0}, "on_each_pair's_order": {"agree": 3, "disagree": 0}, "mean_difference": 2.13, "mean_absolute_difference_as_percent_of_the_mean_size": 89.0, "mean_absolute_difference_in_changes_between_members_as_percent_of_their_mean_size": 22.1}}}]}